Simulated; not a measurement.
{"subject": "A step of wet etching: the Si–N bond of Si(OSiH₃)₂(NH₂)–NHSiH₃, attacked in water by HF with H₃O⁺, with 3 further water molecules", "context": "The cluster is a free molecule that stands for one site of silicon oxynitride, with no lattice to hold it. The etchant is met in acidified HF. Clusters and etchants are crossed systematically, so this needn't be a workable etch, and one step's rate isn't a film's etch rate.", "cluster_smiles": "N[Si:1](O[SiH3])(O[SiH3])[NH:2][SiH3]", "etchant_smiles": "[FH:3].[OH3+]", "numbered_atoms": "1 is the centre, 2 leaves it, and 3 or an atom like it attacks. Protons on N, O, S and halogens are free to move, so the names are of the starting forms.", "total_charge": 1, "method": {"search": "A learned potential (OrbMol-v2), with a correction for the solvent that we fitted to DFT, searched at random for the complexes, intermediates and saddles, with protons passing directly or by way of the other molecules. It kept only paths on which the named etchant breaks the named bond, though a water may bind the centre too, and which leave the cluster's other bonds whole. So an attack by another of the molecules, on another bond or on a capping group may be faster. Most of that search ran on a quicker network that we taught to copy the potential, which then refined the lowest. All structures are closed shells, so no path by way of radicals, or of the solid's own electrons and holes, was searched.", "structures_and_vibrations": "B3LYP-D4 in PySCF, in a C-PCM continuum of water with SMD's radii (but at least 2 Å for metals), then converged the lowest candidates, followed each saddle downhill to both its ends by relaxations in short steps, and gave the vibrations, by differences of its forces. Its basis is def2-SVP on H to F, and def2-TZVP on heavier atoms without the main groups' f functions, with diffuse functions on N, chalcogens and halogens. Every structure, vibration and energy here is from DFT or beyond. ", "energies": "Final energies are single points by PySCF, in the def2-TZVPD basis with density fitting, in SMD's continuum of water at 25 °C, with SMD18's radii for Br and I and at least 2 Å for each metal. Elements past Kr have def2's scalar-relativistic core potentials, and there is no other relativity, no spin–orbit coupling and no counterpoise correction. The second continuum is C-PCM, with 1.2 times the van der Waals radii (1.32 Å for H, and at least 2.4 Å for metals) and no surface tensions. The values in a vacuum are on the same structures. There most ions with two or more negative charges don't bind their last electrons, which only the basis holds in. CCSD(T) is a composite estimate of its basis limit in a vacuum, with ωB97M-V's solvation energy added: Hartree–Fock in quadruple zeta, MP2's correlation extrapolated from triple and quadruple zeta (both by PySCF), and Psi4's DLPNO-CCSD(T) less its local MP2 in triple zeta, with its normal cut-offs, but for a tight one on pairs and looser ones on triples. The bases are jun-cc-pV(n+d)Z for H, B to F and Al to Cl, cc-pwCVnZ for the d block, and aug-cc-pwCVnZ less its highest diffuse shell for the heavier p block, with core potentials from Cu on. The d block's outer cores and the heavier p block's d shells are correlated, and other cores are frozen. On 14 small reactions of ours, the local approximation was 0.014 eV (0.6% of their mean size) from canonical CCSD(T) on average, and at most 0.04 eV (3%), and bound every complex a little too weakly.", "charges_and_bond_orders": "Charges, Wiberg's bond orders (both in intrinsic atomic orbitals) and frontier levels are ωB97M-V's in SMD. Atoms are numbered by their lines in that point's own structure, and angles are in degrees.", "free_energies": "A free energy adds to each method's energy the zero-point and thermal terms of a rigid rotor and harmonic oscillator, with Grimme's free-rotor entropy for soft modes, at 1 mol/L. Each state is the lowest arrangement that was found for it, with no symmetry number or entropy of conformers, so values are for one bond. Changes of conformer and of hydrogen bonds, the moves of protons away from an intermediate's centre or within the reactants' and products' complexes, and a metal's uptake of water are all taken to be fast.", "barriers_and_rates": "The barrier is the largest rise in free energy along the path, from the separate reactants, their complex, or any intermediate that is reached before that rise's top. B3LYP-D4, with estimated thermal terms, judges which minima off the path are so reached. But where such a minimum seemed deep enough to raise the barrier, and its way in lay within about 30 kJ/mol of that top, ωB97M-V at 25 °C settles it for all methods. Every method's barrier is along the path that is lowest by ωB97M-V, which needn't be its own lowest. Rates are Eyring's, with no tunnelling or recrossing. The continuum is that of pure water at 25 °C at every temperature, which is a rough stand-in for a hot or concentrated bath, and its own entropy is counted in the energy. Bringing molecules together costs a gas's entropy here, so a barrier from the separate reactants probably grows too fast with temperature, by roughly 15 kJ/mol in 100 K, and these rates give no reliable activation energy."}, "known_errors": "These calculations missed their check against measurements, in every method. On 31 measured rates of molecules in water, ωB97M-V's barriers are 13 kJ/mol (17%) off on average, which is over a hundredfold in rate. It orders 49 of 53 clearly different pairs of molecules' rates rightly, but its differences are about as far off as the measured ones are large. Against 19 etch rates of Si, Ge and their compounds, each taken as one site's barrier, it's 27 kJ/mol (30%) off, and orders only 16 of 21 clear pairs rightly, so it doesn't predict selectivities. Its 22 activation energies are 30 kJ/mol (51%) too low on average. No molecule tested an oxidation, fluoride's attack on Si, or any bond of Si or Ge but Si–O, and nothing tested HfO₂, ZrO₂, a low-k film or any III–V compound but AlN. For Si–N bonds, ωB97M-V's barriers are 38 kJ/mol (40%) too low on average against six etch rates of silicon nitride, and they wrongly make it faster than silica in dilute HF. In our own tests, three new searches in place of the one, with an earlier and less thorough way of following them up, moved 102 barriers by 4 kJ/mol (6%) on average, 13 of them by over 10, and by at most 26. Converging and vibrating the structures again in a triple-zeta basis on every atom moved 21 smaller cases' barriers by 1.2 kJ/mol (1.4%) on average, and by at most 4. The forces leave out the grid's response. Adding it, on a finer grid, moved 34 structures' free energies by 0.3 kJ/mol on average (0.4% of a typical barrier), and by at most 3.", "separate_reactants": {"about": "The zero of every level is the cluster alone at 1 mol/L, and the etchant together with its waters at 1 mol/L, each in the continuum. That leaves out the coming together of HF and H₃O⁺ from a dilute bath, whose free energy is +21 kJ/mol by ωB97M-V at 1 mol/L, from three waters round each.", "cluster": {"centre": "Si2", "centre's_charge": 1.84, "centre's_neighbours": [{"atoms": "Si2–N3", "group": "NH(Si), which leaves", "length_ang": 1.706, "bond_order": 0.78, "charge": -1.2, "hydrogen_bonds_accepted": 0}, {"atoms": "Si2–N1", "group": "NH₂", "length_ang": 1.695, "bond_order": 0.85, "charge": -1.05, "hydrogen_bonds_accepted": 0, "angle_from_the_leaving_atom": 111}, {"atoms": "Si2–O5", "group": "O(Si)", "length_ang": 1.646, "bond_order": 0.68, "charge": -1.02, "hydrogen_bonds_accepted": 0, "angle_from_the_leaving_atom": 103}, {"atoms": "Si2–O7", "group": "O(Si)", "length_ang": 1.642, "bond_order": 0.7, "charge": -1.02, "hydrogen_bonds_accepted": 0, "angle_from_the_leaving_atom": 114}], "highest_filled_eV": -9.885, "lowest_empty_eV": 0.832}, "etchant_with_its_waters": {"molecules": "HF + H₃O⁺ + 3 H₂O", "highest_filled_eV": -12.274, "imaginary_modes_counted_as_real_per_cm": ["30i"]}}, "mechanism": "associative: the centre takes a new group, and the bond breaks afterwards", "lowest_path_found": [{"point": "the reactants' complex", "molecules": "Si₄H₁₃N₂O₂⁺ + HF + 4 H₂O", "free_energy_at_25_C_kJ_per_mol": {"ωB97M-V": -14.0, "PBE0-D3(BJ)": -14.1, "r²SCAN-D4": -10.3, "LC-ωPBE-D3(BJ)": -12.6, "ωB97M-V in C-PCM": -23.0}, "energy_without_thermal_terms_by_ωB97M-V_kJ_per_mol": -84.6, "centre": "Si2", "centre's_charge": 1.9, "centre's_neighbours": [{"atoms": "Si2–N7", "group": "NH(Si), which leaves", "length_ang": 1.681, "bond_order": 0.84, "charge": -1.21, "hydrogen_bonds_accepted": 0}, {"atoms": "Si2–N1", "group": "NH₃", "length_ang": 1.821, "bond_order": 0.55, "charge": -0.8, "hydrogen_bonds_accepted": 0, "angle_from_the_leaving_atom": 110}, {"atoms": "Si2–O3", "group": "O(Si)", "length_ang": 1.607, "bond_order": 0.77, "charge": -1.0, "hydrogen_bonds_accepted": 0, "angle_from_the_leaving_atom": 113}, {"atoms": "Si2–O5", "group": "O(Si)", "length_ang": 1.604, "bond_order": 0.78, "charge": -1.0, "hydrogen_bonds_accepted": 0, "angle_from_the_leaving_atom": 113}]}, {"point": "saddle 1", "what": "Between the two ends of its descents, Si2–F9 forms, H30 moves from O13 to O11 and H34 moves from F9 to O13.", "unstable_mode_per_cm": "117i", "that_mode_mostly_changes": ["Si2–F9", "O13–H34", "F9–H34"], "free_energy_at_25_C_kJ_per_mol": {"ωB97M-V": -0.1, "PBE0-D3(BJ)": 6.7, "r²SCAN-D4": 2.7, "LC-ωPBE-D3(BJ)": 3.8, "ωB97M-V in C-PCM": -2.1}, "energy_without_thermal_terms_by_ωB97M-V_kJ_per_mol": -76.9, "centre": "Si2", "centre's_charge": 1.85, "centre's_neighbours": [{"atoms": "Si2–N7", "group": "NH(Si), which leaves", "length_ang": 1.687, "bond_order": 0.85, "charge": -1.18, "hydrogen_bonds_accepted": 0}, {"atoms": "Si2–N1", "group": "NH₃", "length_ang": 1.846, "bond_order": 0.55, "charge": -0.79, "hydrogen_bonds_accepted": 0, "angle_from_the_leaving_atom": 100}, {"atoms": "Si2–O3", "group": "O(Si)", "length_ang": 1.612, "bond_order": 0.77, "charge": -1.0, "hydrogen_bonds_accepted": 0, "angle_from_the_leaving_atom": 121}, {"atoms": "Si2–O5", "group": "O(Si)", "length_ang": 1.635, "bond_order": 0.71, "charge": -0.99, "hydrogen_bonds_accepted": 1, "angle_from_the_leaving_atom": 118}, {"atoms": "Si2–F9", "group": "FH", "length_ang": 2.457, "bond_order": 0.11, "charge": -0.55, "hydrogen_bonds_accepted": 0, "angle_from_the_leaving_atom": 79}], "other_changing_bonds": [{"atoms": "F9–H34", "length_ang": 1.113, "bond_order": 0.43}, {"atoms": "O13–H34", "length_ang": 1.237, "bond_order": 0.39}]}, {"point": "intermediate 1", "what": "an adduct", "molecules": "Si₄H₁₃N₂O₂F + H₃O⁺ + 3 H₂O", "free_energy_at_25_C_kJ_per_mol": {"ωB97M-V": -48.8, "PBE0-D3(BJ)": -43.8, "r²SCAN-D4": -48.4, "LC-ωPBE-D3(BJ)": -46.9, "ωB97M-V in C-PCM": -46.5}, "energy_without_thermal_terms_by_ωB97M-V_kJ_per_mol": -130.8, "centre": "Si2", "centre's_charge": 1.84, "centre's_neighbours": [{"atoms": "Si2–N7", "group": "NH(Si), which leaves", "length_ang": 1.739, "bond_order": 0.74, "charge": -1.17, "hydrogen_bonds_accepted": 1}, {"atoms": "Si2–N1", "group": "NH₃", "length_ang": 1.963, "bond_order": 0.43, "charge": -0.76, "hydrogen_bonds_accepted": 0, "angle_from_the_leaving_atom": 91}, {"atoms": "Si2–O3", "group": "O(Si)", "length_ang": 1.654, "bond_order": 0.7, "charge": -1.01, "hydrogen_bonds_accepted": 0, "angle_from_the_leaving_atom": 122}, {"atoms": "Si2–O5", "group": "O(Si)", "length_ang": 1.652, "bond_order": 0.7, "charge": -1.01, "hydrogen_bonds_accepted": 0, "angle_from_the_leaving_atom": 121}, {"atoms": "Si2–F9", "group": "F", "length_ang": 1.752, "bond_order": 0.45, "charge": -0.59, "hydrogen_bonds_accepted": 1, "angle_from_the_leaving_atom": 90}]}, {"point": "saddle 2", "what": "Between the two ends of its descents, H34 moves from O13 to N7.", "unstable_mode_per_cm": "978i", "that_mode_mostly_changes": ["N7–H34", "O13–H34"], "free_energy_at_25_C_kJ_per_mol": {"ωB97M-V": -31.2, "PBE0-D3(BJ)": -30.0, "r²SCAN-D4": -35.6, "LC-ωPBE-D3(BJ)": -31.1, "ωB97M-V in C-PCM": -29.9}, "energy_without_thermal_terms_by_ωB97M-V_kJ_per_mol": -115.2, "centre": "Si2", "centre's_charge": 1.86, "centre's_neighbours": [{"atoms": "Si2–N7", "group": "NH(Si), which leaves", "length_ang": 1.797, "bond_order": 0.63, "charge": -1.06, "hydrogen_bonds_accepted": 1}, {"atoms": "Si2–N1", "group": "NH₃", "length_ang": 1.954, "bond_order": 0.45, "charge": -0.76, "hydrogen_bonds_accepted": 0, "angle_from_the_leaving_atom": 89}, {"atoms": "Si2–O3", "group": "O(Si)", "length_ang": 1.662, "bond_order": 0.7, "charge": -1.0, "hydrogen_bonds_accepted": 1, "angle_from_the_leaving_atom": 118}, {"atoms": "Si2–O5", "group": "O(Si)", "length_ang": 1.643, "bond_order": 0.73, "charge": -1.01, "hydrogen_bonds_accepted": 0, "angle_from_the_leaving_atom": 120}, {"atoms": "Si2–F9", "group": "F", "length_ang": 1.713, "bond_order": 0.49, "charge": -0.6, "hydrogen_bonds_accepted": 0, "angle_from_the_leaving_atom": 90}], "other_changing_bonds": [{"atoms": "N7–H34", "length_ang": 1.298, "bond_order": 0.42}, {"atoms": "O13–H34", "length_ang": 1.227, "bond_order": 0.41}]}, {"point": "intermediate 2", "what": "an adduct", "molecules": "Si₄H₁₄N₂O₂F⁺ + 4 H₂O", "free_energy_at_25_C_kJ_per_mol": {"ωB97M-V": -56.6, "PBE0-D3(BJ)": -48.5, "r²SCAN-D4": -49.9, "LC-ωPBE-D3(BJ)": -55.1, "ωB97M-V in C-PCM": -66.7}, "energy_without_thermal_terms_by_ωB97M-V_kJ_per_mol": -135.8, "centre": "Si2", "centre's_charge": 1.9, "centre's_neighbours": [{"atoms": "Si2–N7", "group": "NH₂(Si), which leaves", "length_ang": 1.942, "bond_order": 0.47, "charge": -0.94, "hydrogen_bonds_accepted": 0}, {"atoms": "Si2–N1", "group": "NH₃", "length_ang": 1.911, "bond_order": 0.49, "charge": -0.77, "hydrogen_bonds_accepted": 0, "angle_from_the_leaving_atom": 173}, {"atoms": "Si2–O3", "group": "O(Si)", "length_ang": 1.63, "bond_order": 0.71, "charge": -1.01, "hydrogen_bonds_accepted": 0, "angle_from_the_leaving_atom": 89}, {"atoms": "Si2–O5", "group": "O(Si)", "length_ang": 1.626, "bond_order": 0.72, "charge": -1.01, "hydrogen_bonds_accepted": 0, "angle_from_the_leaving_atom": 94}, {"atoms": "Si2–F9", "group": "F", "length_ang": 1.642, "bond_order": 0.58, "charge": -0.58, "hydrogen_bonds_accepted": 1, "angle_from_the_leaving_atom": 87}]}, {"point": "saddle 3", "what": "Between the two ends of its descents, Si2–O12 forms.", "unstable_mode_per_cm": "79i", "that_mode_mostly_changes": ["Si2–O12"], "free_energy_at_25_C_kJ_per_mol": {"ωB97M-V": -43.0, "PBE0-D3(BJ)": -29.5, "r²SCAN-D4": -33.9, "LC-ωPBE-D3(BJ)": -37.9, "ωB97M-V in C-PCM": -49.0}, "energy_without_thermal_terms_by_ωB97M-V_kJ_per_mol": -130.7, "centre": "Si2", "centre's_charge": 1.89, "centre's_neighbours": [{"atoms": "Si2–N7", "group": "NH₂(Si), which leaves", "length_ang": 1.923, "bond_order": 0.49, "charge": -0.94, "hydrogen_bonds_accepted": 0}, {"atoms": "Si2–N1", "group": "NH₃", "length_ang": 1.918, "bond_order": 0.48, "charge": -0.75, "hydrogen_bonds_accepted": 0, "angle_from_the_leaving_atom": 167}, {"atoms": "Si2–O3", "group": "O(Si)", "length_ang": 1.64, "bond_order": 0.69, "charge": -1.02, "hydrogen_bonds_accepted": 0, "angle_from_the_leaving_atom": 96}, {"atoms": "Si2–O5", "group": "O(Si)", "length_ang": 1.65, "bond_order": 0.67, "charge": -1.01, "hydrogen_bonds_accepted": 0, "angle_from_the_leaving_atom": 89}, {"atoms": "Si2–F9", "group": "F", "length_ang": 1.646, "bond_order": 0.58, "charge": -0.6, "hydrogen_bonds_accepted": 0, "angle_from_the_leaving_atom": 86}, {"atoms": "Si2–O12", "group": "OH₂", "length_ang": 2.844, "bond_order": 0.07, "charge": -0.8, "hydrogen_bonds_accepted": 0, "angle_from_the_leaving_atom": 93}]}, {"point": "intermediate 3", "what": "an adduct", "molecules": "Si₄H₁₆N₂O₃F⁺ + 3 H₂O", "free_energy_at_25_C_kJ_per_mol": {"ωB97M-V": -75.7, "PBE0-D3(BJ)": -62.9, "r²SCAN-D4": -68.7, "LC-ωPBE-D3(BJ)": -75.4, "ωB97M-V in C-PCM": -81.7}, "energy_without_thermal_terms_by_ωB97M-V_kJ_per_mol": -166.7, "centre": "Si2", "centre's_charge": 1.82, "centre's_neighbours": [{"atoms": "Si2–N7", "group": "NH₂(Si), which leaves", "length_ang": 1.938, "bond_order": 0.47, "charge": -0.92, "hydrogen_bonds_accepted": 0}, {"atoms": "Si2–N1", "group": "NH₃", "length_ang": 1.944, "bond_order": 0.46, "charge": -0.75, "hydrogen_bonds_accepted": 0, "angle_from_the_leaving_atom": 174}, {"atoms": "Si2–O3", "group": "O(Si)", "length_ang": 1.724, "bond_order": 0.58, "charge": -1.02, "hydrogen_bonds_accepted": 1, "angle_from_the_leaving_atom": 91}, {"atoms": "Si2–O5", "group": "O(Si)", "length_ang": 1.71, "bond_order": 0.59, "charge": -1.01, "hydrogen_bonds_accepted": 0, "angle_from_the_leaving_atom": 93}, {"atoms": "Si2–F9", "group": "F", "length_ang": 1.692, "bond_order": 0.51, "charge": -0.63, "hydrogen_bonds_accepted": 0, "angle_from_the_leaving_atom": 89}, {"atoms": "Si2–O12", "group": "OH₂", "length_ang": 1.865, "bond_order": 0.44, "charge": -0.71, "hydrogen_bonds_accepted": 0, "angle_from_the_leaving_atom": 88}]}, {"point": "saddle 4", "what": "Between the two ends of its descents, Si2–N7 breaks.", "unstable_mode_per_cm": "63i", "that_mode_mostly_changes": ["Si2–N7"], "free_energy_at_25_C_kJ_per_mol": {"ωB97M-V": -44.2, "PBE0-D3(BJ)": -31.4, "r²SCAN-D4": -39.8, "LC-ωPBE-D3(BJ)": -38.8, "ωB97M-V in C-PCM": -48.4}, "energy_without_thermal_terms_by_ωB97M-V_kJ_per_mol": -119.9, "centre": "Si2", "centre's_charge": 1.92, "centre's_neighbours": [{"atoms": "Si2–N7", "group": "NH₂(Si), which leaves", "length_ang": 3.213, "bond_order": 0.04, "charge": -1.02, "hydrogen_bonds_accepted": 0}, {"atoms": "Si2–N1", "group": "NH₃", "length_ang": 1.915, "bond_order": 0.48, "charge": -0.75, "hydrogen_bonds_accepted": 0, "angle_from_the_leaving_atom": 75}, {"atoms": "Si2–O3", "group": "O(Si)", "length_ang": 1.642, "bond_order": 0.68, "charge": -1.02, "hydrogen_bonds_accepted": 0, "angle_from_the_leaving_atom": 74}, {"atoms": "Si2–O5", "group": "O(Si)", "length_ang": 1.639, "bond_order": 0.7, "charge": -1.02, "hydrogen_bonds_accepted": 0, "angle_from_the_leaving_atom": 168}, {"atoms": "Si2–F9", "group": "F", "length_ang": 1.651, "bond_order": 0.57, "charge": -0.58, "hydrogen_bonds_accepted": 1, "angle_from_the_leaving_atom": 67}, {"atoms": "Si2–O12", "group": "OH₂", "length_ang": 1.793, "bond_order": 0.5, "charge": -0.71, "hydrogen_bonds_accepted": 0, "angle_from_the_leaving_atom": 91}]}, {"point": "the products' complex", "molecules": "Si₃H₁₀NO₃F + SiH₆N⁺ + 3 H₂O", "free_energy_at_25_C_kJ_per_mol": {"ωB97M-V": -104.2, "PBE0-D3(BJ)": -93.0, "r²SCAN-D4": -100.3, "LC-ωPBE-D3(BJ)": -97.4, "ωB97M-V in C-PCM": -112.6}, "energy_without_thermal_terms_by_ωB97M-V_kJ_per_mol": -188.2, "centre": "Si2", "centre's_charge": 1.89, "centre's_neighbours": [{"atoms": "Si2–N7", "group": "NH₃(Si), which leaves", "length_ang": 3.904, "bond_order": 0, "charge": -0.79, "hydrogen_bonds_accepted": 0}, {"atoms": "Si2–N1", "group": "NH₃", "length_ang": 1.95, "bond_order": 0.43, "charge": -0.76, "hydrogen_bonds_accepted": 0}, {"atoms": "Si2–O3", "group": "O(Si)", "length_ang": 1.653, "bond_order": 0.69, "charge": -1.02, "hydrogen_bonds_accepted": 0}, {"atoms": "Si2–O5", "group": "O(Si)", "length_ang": 1.654, "bond_order": 0.69, "charge": -1.02, "hydrogen_bonds_accepted": 0}, {"atoms": "Si2–F9", "group": "F", "length_ang": 1.737, "bond_order": 0.48, "charge": -0.61, "hydrogen_bonds_accepted": 1}, {"atoms": "Si2–O12", "group": "OH", "length_ang": 1.66, "bond_order": 0.72, "charge": -0.89, "hydrogen_bonds_accepted": 1}]}], "another_path": {"mechanism": "associative: the centre takes a new group, and the bond breaks afterwards", "points": ["the reactants' complex", "saddle 1", "intermediate 1", "saddle 2", "intermediate 2", {"point": "saddle 5", "what": "Between the two ends of its descents, Si2–N7 breaks.", "unstable_mode_per_cm": "90i", "that_mode_mostly_changes": ["Si2–N7"], "free_energy_at_25_C_kJ_per_mol": {"ωB97M-V": -25.3, "PBE0-D3(BJ)": -17.4, "r²SCAN-D4": -18.1, "LC-ωPBE-D3(BJ)": -21.7, "ωB97M-V in C-PCM": -25.7}, "energy_without_thermal_terms_by_ωB97M-V_kJ_per_mol": -97.0, "centre": "Si2", "centre's_charge": 1.96, "centre's_neighbours": [{"atoms": "Si2–N7", "group": "NH₂(Si), which leaves", "length_ang": 2.567, "bond_order": 0.16, "charge": -0.99, "hydrogen_bonds_accepted": 0}, {"atoms": "Si2–N1", "group": "NH₃", "length_ang": 1.804, "bond_order": 0.6, "charge": -0.81, "hydrogen_bonds_accepted": 0, "angle_from_the_leaving_atom": 77}, {"atoms": "Si2–O3", "group": "O(Si)", "length_ang": 1.597, "bond_order": 0.78, "charge": -1.0, "hydrogen_bonds_accepted": 0, "angle_from_the_leaving_atom": 79}, {"atoms": "Si2–O5", "group": "O(Si)", "length_ang": 1.591, "bond_order": 0.8, "charge": -1.0, "hydrogen_bonds_accepted": 0, "angle_from_the_leaving_atom": 84}, {"atoms": "Si2–F9", "group": "F", "length_ang": 1.639, "bond_order": 0.58, "charge": -0.58, "hydrogen_bonds_accepted": 1, "angle_from_the_leaving_atom": 173}], "other_imaginary_modes_counted_as_real_per_cm": ["8i"]}, "the products' complex"]}, "other_minima": [{"point": "intermediate 4", "what": "an adduct", "molecules": "Si₄H₁₅N₂O₃F + H₃O⁺ + 2 H₂O", "free_energy_at_25_C_kJ_per_mol": {"ωB97M-V": -65.6, "PBE0-D3(BJ)": -56.0, "r²SCAN-D4": -65.0, "LC-ωPBE-D3(BJ)": -65.5, "ωB97M-V in C-PCM": -66.9}, "energy_without_thermal_terms_by_ωB97M-V_kJ_per_mol": -155.4, "centre": "Si2", "centre's_charge": 1.82, "centre's_neighbours": [{"atoms": "Si2–N7", "group": "NH₂(Si), which leaves", "length_ang": 1.966, "bond_order": 0.44, "charge": -0.92, "hydrogen_bonds_accepted": 0}, {"atoms": "Si2–N1", "group": "NH₃", "length_ang": 1.952, "bond_order": 0.45, "charge": -0.75, "hydrogen_bonds_accepted": 0, "angle_from_the_leaving_atom": 176}, {"atoms": "Si2–O3", "group": "O(Si)", "length_ang": 1.721, "bond_order": 0.58, "charge": -1.03, "hydrogen_bonds_accepted": 0, "angle_from_the_leaving_atom": 92}, {"atoms": "Si2–O5", "group": "O(Si)", "length_ang": 1.724, "bond_order": 0.58, "charge": -1.02, "hydrogen_bonds_accepted": 0, "angle_from_the_leaving_atom": 91}, {"atoms": "Si2–F9", "group": "F", "length_ang": 1.73, "bond_order": 0.47, "charge": -0.61, "hydrogen_bonds_accepted": 1, "angle_from_the_leaving_atom": 88}, {"atoms": "Si2–O12", "group": "OH", "length_ang": 1.775, "bond_order": 0.53, "charge": -0.82, "hydrogen_bonds_accepted": 1, "angle_from_the_leaving_atom": 89}], "imaginary_modes_counted_as_real_per_cm": ["13i"]}], "net_reaction": {"about": "That bond's reaction with the neutral reagent, between separate molecules in the continuum with no explicit water, each at 1 mol/L but for water, which is pure. Against eight measured equilibria, ωB97M-V's net reactions are 28 kJ/mol (109%) too favourable for the four in which HF replaces a borate's OH, and 6 (47%) off on average for the rest. Against the NBS tables (Wagman et al., J. Phys. Chem. Ref. Data 11, Suppl. 2, 1982), ωB97M-V in SMD hydrates a lone HF 14 kJ/mol (43%) too weakly, and a water 4 kJ/mol (16%) too strongly, which by itself makes the side with HF too high.", "smiles": "F + N[Si](N[SiH3])(O[SiH3])O[SiH3] >> N[SiH3] + N[Si](F)(O[SiH3])O[SiH3]", "free_energy_at_25_C_kJ_per_mol": {"ωB97M-V": -71.6, "PBE0-D3(BJ)": -66.9, "r²SCAN-D4": -76.5, "LC-ωPBE-D3(BJ)": -64.8, "CCSD(T)": -72.2, "ωB97M-V in C-PCM": -73.5}, "energy_without_thermal_terms_by_ωB97M-V_kJ_per_mol": -61.8}, "other_saddles_or_held_points": {"about": "These are the structures' own B3LYP-D4 energies, with no thermal terms, above the reactants' complex. None is on the paths above.", "list": [{"between": ["intermediate 4", "intermediate 3"], "is_a_saddle": true, "energy_kJ_per_mol": -35.7, "changing_bonds_ang": ["O–H 1.26", "O–H 1.16"]}, {"between": ["the products' complex", "intermediate 4"], "is_a_saddle": true, "energy_kJ_per_mol": 5.1, "changing_bonds_ang": ["Si–N 3.12"]}]}, "starts_in_the_search": 9337, "doubts": ["Some of these results are doubtful; see the notes after them."], "series": ["Si–NHSiH₃, with NH₂ or OSiH₃ on the centre, in which what changes is the number of OSiH₃ groups on the centre", "Si(OSiH₃)₂(NH₂)–NHSiH₃ with each etchant"], "structures_ang": {"the separate cluster": ["N -2.306 1.366 0.286", "Si -0.895 0.457 0.051", "N -1.250 -1.200 -0.150", "Si -0.404 -2.537 0.558", "O 0.185 0.458 1.293", "Si 1.678 0.960 1.764", "O -0.136 1.143 -1.232", "Si 0.898 0.785 -2.461", "H -2.970 1.105 1.011", "H -2.308 2.371 0.128", "H -2.029 -1.437 -0.765", "H -0.885 -3.776 -0.101", "H -0.645 -2.656 2.021", "H 1.062 -2.414 0.361", "H 2.256 -0.073 2.655", "H 2.553 1.147 0.580", "H 1.569 2.243 2.499", "H 1.756 1.967 -2.706", "H 1.743 -0.380 -2.103", "H 0.127 0.470 -3.688"], "the reactants' complex": ["N -0.543 -0.476 1.959", "Si 0.316 -1.358 0.617", "O 1.862 -1.208 1.031", "Si 3.404 -0.672 0.764", "O -0.243 -2.856 0.746", "Si -0.527 -4.393 0.208", "N -0.047 -0.636 -0.856", "Si -1.303 -0.963 -2.012", "F -2.988 0.415 0.828", "O 1.450 1.930 -0.898", "O 0.542 2.116 1.647", "O -1.904 2.530 0.508", "O -0.855 3.022 -1.993", "H -0.471 -0.944 2.872", "H -0.140 0.483 2.058", "H 3.629 -0.516 -0.691", "H 4.331 -1.682 1.321", "H 3.587 0.624 1.453", "H -1.925 -4.743 0.543", "H 0.412 -5.311 0.890", "H -0.321 -4.445 -1.258", "H 0.538 0.188 -1.061", "H -2.202 -1.987 -1.433", "H -2.064 0.273 -2.318", "H -0.740 -1.479 -3.286", "H -1.549 -0.343 1.744", "H 2.290 2.234 -1.271", "H 0.741 2.410 -1.383", "H -1.053 2.473 1.012", "H -2.534 1.334 0.653", "H 1.012 2.709 2.252", "H -1.624 2.694 -0.426", "H -0.898 3.947 -2.284", "H -1.227 2.507 -2.727", "H 1.041 2.122 0.791"], "saddle 1": ["N 1.207 1.665 1.725", "Si 0.000 1.082 0.456", "O -1.161 2.186 0.638", "Si -2.580 2.808 0.056", "O -0.391 -0.362 1.116", "Si -1.633 -1.029 2.008", "N 0.977 1.079 -0.919", "Si 0.658 0.983 -2.631", "F -1.607 0.330 -1.245", "O 1.801 -2.134 0.651", "O 0.599 -3.045 -1.658", "O 3.458 -0.006 1.412", "O -1.778 -2.011 -1.335", "H 1.493 2.641 1.579", "H 2.083 1.084 1.718", "H -3.686 1.847 0.256", "H -2.843 4.033 0.847", "H -2.444 3.162 -1.373", "H -1.393 -2.486 2.041", "H -1.589 -0.467 3.378", "H -2.933 -0.717 1.379", "H 1.968 1.228 -0.720", "H 0.294 -0.374 -3.100", "H -0.361 1.957 -3.080", "H 1.952 1.342 -3.267", "H -2.338 -2.294 -2.076", "H 1.831 -2.859 1.295", "H 1.014 -1.606 0.897", "H 1.040 -2.647 -2.425", "H -0.860 -2.416 -1.489", "H 1.126 -2.751 -0.875", "H 3.963 -0.217 2.211", "H 3.007 -0.845 1.162", "H -1.697 -0.777 -1.309", "H 0.821 1.616 2.676"], "intermediate 1": ["N 0.511 2.669 1.820", "Si -0.309 1.523 0.454", "O -1.506 2.655 0.306", "Si -2.908 2.803 -0.549", "O -0.494 0.377 1.629", "Si -1.288 -1.030 1.933", "N 1.143 1.588 -0.502", "Si 1.214 1.392 -2.238", "F -1.049 0.505 -0.765", "O 2.471 -0.848 0.343", "O 1.366 -2.786 -0.916", "O 0.852 -4.696 0.757", "O -0.902 -1.995 -1.803", "H 0.760 3.601 1.471", "H 1.360 2.264 2.227", "H -3.839 1.691 -0.238", "H -3.528 4.086 -0.143", "H -2.644 2.830 -2.008", "H -2.695 -0.952 1.471", "H -0.615 -2.168 1.265", "H -1.263 -1.245 3.399", "H 1.875 2.212 -0.161", "H 2.513 1.965 -2.671", "H 1.172 -0.035 -2.631", "H 0.121 2.107 -2.941", "H -0.903 -1.930 -2.771", "H 2.350 -0.941 1.302", "H 2.021 0.000 0.106", "H 1.794 -2.004 -0.400", "H 0.460 -2.468 -1.288", "H 1.182 -3.535 -0.251", "H 0.288 -4.339 1.463", "H 1.639 -5.038 1.212", "H -1.006 -1.073 -1.481", "H -0.141 2.815 2.597"], "saddle 2": ["N 0.829 -2.352 -0.391", "Si 1.233 -0.444 -0.274", "O -0.044 -0.176 -1.304", "Si -0.464 1.175 -2.188", "O 2.733 -0.788 -0.850", "Si 4.091 0.049 -1.284", "N 0.902 -0.501 1.492", "Si 1.612 0.747 2.569", "F 1.557 1.233 -0.145", "O -2.513 -1.390 -0.534", "O -2.499 2.003 1.319", "O -4.015 0.965 -0.702", "O -1.599 -0.415 1.817", "H 0.868 -2.657 -1.369", "H 1.504 -2.934 0.117", "H -0.937 2.261 -1.303", "H 0.690 1.636 -2.992", "H -1.561 0.747 -3.082", "H 5.066 -0.947 -1.785", "H 3.779 1.022 -2.357", "H 4.662 0.759 -0.116", "H -2.768 -2.286 -0.804", "H 3.039 0.964 2.260", "H 0.825 1.988 2.443", "H 1.474 0.198 3.938", "H 1.083 -1.430 1.891", "H -0.103 -2.608 -0.046", "H -1.692 -1.178 -1.021", "H -3.615 0.067 -0.699", "H -3.089 1.737 0.567", "H -1.912 0.537 1.686", "H -4.947 0.831 -0.469", "H -1.800 2.538 0.912", "H -0.385 -0.441 1.644", "H -2.005 -0.914 1.060"], "intermediate 2": ["N 1.620 -0.615 -1.769", "Si 0.486 -0.820 -0.244", "O -0.806 -0.219 -1.037", "Si -1.762 0.280 -2.278", "O 0.762 -2.421 -0.195", "Si 0.682 -3.976 0.323", "N -0.575 -0.825 1.382", "Si -2.231 -1.545 1.274", "F 1.547 0.148 0.552", "O 1.755 1.980 2.785", "O -0.439 3.115 -0.712", "O 1.668 2.223 -2.213", "O -0.787 2.011 1.796", "H 2.572 -0.946 -1.582", "H 1.695 0.387 -2.043", "H -0.946 0.955 -3.313", "H -2.421 -0.910 -2.866", "H -2.788 1.203 -1.748", "H 0.016 -4.026 1.649", "H 2.058 -4.510 0.436", "H -0.096 -4.770 -0.655", "H -0.692 0.178 1.646", "H -2.198 -2.642 0.287", "H -3.144 -0.467 0.855", "H -2.580 -2.056 2.616", "H 1.290 -1.143 -2.584", "H 0.077 2.139 2.259", "H 2.015 1.367 2.075", "H -0.039 -1.240 2.154", "H -0.402 4.074 -0.580", "H -0.588 2.740 0.189", "H 2.476 2.604 -1.839", "H 0.936 2.559 -1.638", "H 2.303 2.768 2.646", "H -1.463 2.398 2.373"], "saddle 3": ["N 2.129 -0.720 -1.569", "Si 0.937 -0.872 -0.074", "O 1.242 -2.454 0.229", "Si 0.821 -4.004 -0.114", "O -0.386 -0.750 -1.053", "Si -1.166 -0.449 -2.464", "N -0.206 -0.589 1.447", "Si -1.924 -1.133 1.298", "F 2.080 -0.037 0.766", "O -1.778 2.732 -0.115", "O -0.442 2.191 2.205", "O 0.829 1.854 -0.880", "O 2.009 3.129 1.361", "H 3.097 -0.926 -1.302", "H 2.117 0.241 -1.931", "H 0.118 -4.593 1.050", "H -0.068 -4.041 -1.301", "H 2.053 -4.779 -0.390", "H -2.061 -1.595 -2.747", "H -0.186 -0.296 -3.568", "H -1.969 0.787 -2.339", "H -0.215 0.422 1.709", "H -1.943 -2.474 0.684", "H -2.660 -0.132 0.507", "H -2.459 -1.195 2.676", "H 1.902 -1.343 -2.351", "H 1.161 2.894 1.805", "H -2.117 3.609 -0.357", "H 0.242 -1.043 2.253", "H -0.917 2.390 3.026", "H -1.032 2.479 1.469", "H 1.353 2.318 -0.194", "H -0.083 2.169 -0.725", "H -2.491 2.111 -0.335", "H 2.015 4.097 1.326"], "intermediate 3": ["N 1.948 0.354 -1.635", "Si 0.471 0.030 -0.413", "O -0.654 0.181 -1.711", "Si -1.056 -0.881 -2.902", "O 0.595 -1.668 -0.577", "Si 1.650 -2.887 -0.318", "N -0.974 -0.105 0.871", "Si -1.624 -1.742 1.269", "F 1.575 0.083 0.869", "O -1.708 2.725 -1.588", "O -0.209 0.841 3.566", "O 0.387 1.882 -0.217", "O 0.732 2.960 2.105", "H 2.852 0.374 -1.152", "H 1.852 1.255 -2.111", "H 0.152 -1.380 -3.608", "H -1.836 -2.037 -2.402", "H -1.894 -0.130 -3.870", "H 2.047 -2.993 1.109", "H 2.881 -2.693 -1.131", "H 0.998 -4.155 -0.727", "H -1.745 0.489 0.542", "H -2.721 -1.515 2.239", "H -0.549 -2.521 1.909", "H -2.151 -2.371 0.048", "H 2.025 -0.356 -2.369", "H 1.660 3.148 2.317", "H -1.661 1.776 -1.833", "H -0.677 0.321 1.768", "H -0.911 1.008 4.216", "H 0.440 0.289 4.031", "H 0.567 2.299 0.694", "H -0.386 2.350 -0.645", "H -2.530 2.818 -1.080", "H 0.455 2.252 2.736"], "saddle 4": ["N 0.588 -2.251 -1.315", "Si 0.615 -0.426 -0.735", "O -0.979 -0.289 -1.106", "Si -2.124 0.096 -2.212", "O 1.580 0.081 -1.959", "Si 2.264 1.484 -2.491", "N -0.978 -1.983 1.581", "Si -2.612 -1.434 1.452", "F 1.595 -0.965 0.479", "O 2.182 -0.534 3.224", "O 2.090 1.914 2.017", "O 0.512 1.111 0.183", "O -1.594 2.602 0.074", "H 1.520 -2.675 -1.348", "H 0.171 -2.366 -2.245", "H -1.659 1.224 -3.056", "H -2.389 -1.079 -3.080", "H -3.369 0.473 -1.508", "H 3.216 2.009 -1.482", "H 1.218 2.502 -2.756", "H 2.986 1.173 -3.745", "H -0.386 -1.541 2.283", "H -3.196 -1.956 0.193", "H -2.609 0.047 1.451", "H -3.508 -1.877 2.561", "H 0.025 -2.811 -0.665", "H 1.453 -0.682 3.847", "H 2.976 2.139 1.691", "H -0.815 -2.991 1.601", "H 2.208 1.099 2.568", "H 1.180 1.432 0.895", "H -2.290 2.215 0.632", "H -0.310 1.705 0.144", "H 1.883 -0.937 2.390", "H -1.446 3.490 0.436"], "the products' complex": ["N -1.972 0.248 -2.609", "Si -0.805 -0.605 -1.299", "O -0.901 -1.993 -2.192", "Si -0.328 -3.533 -2.062", "O -1.968 -0.310 -0.161", "Si -2.448 -0.884 1.304", "N 1.396 0.384 1.770", "Si 2.017 0.003 3.435", "F 0.244 -1.353 -0.134", "O -0.445 2.466 1.710", "O -0.537 3.095 -0.951", "O 0.309 0.569 -1.668", "O 2.879 0.685 -0.642", "H -1.560 0.258 -3.547", "H -2.183 1.221 -2.367", "H -0.802 -4.172 -0.810", "H -0.853 -4.289 -3.223", "H 1.154 -3.555 -2.096", "H -1.420 -0.641 2.345", "H -2.715 -2.342 1.221", "H -3.693 -0.173 1.675", "H -0.478 2.779 0.770", "H 0.832 -0.321 4.250", "H 2.707 1.222 3.897", "H 2.933 -1.144 3.288", "H -2.869 -0.239 -2.683", "H -0.184 3.240 2.230", "H 0.903 -0.410 1.322", "H 2.139 0.627 1.083", "H -0.179 2.246 -1.301", "H 1.211 0.513 -1.276", "H 0.713 1.192 1.769", "H 0.087 3.776 -1.244", "H 3.479 -0.046 -0.862", "H 3.337 1.487 -0.941"], "saddle 5": ["N 0.022 -0.149 -1.977", "Si 1.010 -0.704 -0.573", "O 0.293 -0.608 0.851", "Si -0.588 -1.087 2.164", "O 2.576 -0.468 -0.723", "Si 4.102 0.157 -0.805", "N 0.952 1.842 -0.245", "Si 1.544 2.243 1.361", "F 0.881 -2.304 -0.903", "O -1.658 -3.661 -0.963", "O -2.407 0.632 -1.178", "O -2.357 2.494 0.868", "O -3.485 -1.717 -0.291", "H -0.140 -0.906 -2.654", "H 0.451 0.626 -2.497", "H -1.757 -0.190 2.288", "H -1.027 -2.488 1.982", "H 0.278 -0.969 3.358", "H 4.018 1.632 -0.905", "H 4.837 -0.235 0.417", "H 4.757 -0.400 -2.008", "H -0.031 2.107 -0.364", "H 1.984 3.658 1.457", "H 0.442 2.005 2.319", "H 2.696 1.371 1.684", "H -0.751 -3.312 -0.915", "H -2.827 -2.432 -0.471", "H 1.473 2.289 -1.005", "H -1.662 -4.421 -0.360", "H -0.954 0.195 -1.660", "H -2.367 1.283 -0.440", "H -1.925 2.159 1.670", "H -1.887 3.317 0.662", "H -2.822 -0.184 -0.801", "H -3.672 -1.773 0.657"], "intermediate 4": ["N 1.576 0.345 -2.046", "Si 0.205 -0.093 -0.728", "O -1.056 0.237 -1.853", "Si -1.650 -0.621 -3.115", "O 0.268 -1.757 -1.173", "Si 1.209 -3.038 -0.809", "N -1.086 -0.488 0.702", "Si -2.779 0.097 0.495", "F 1.467 -0.336 0.430", "O 2.952 1.116 2.183", "O -0.900 0.932 3.454", "O 0.210 1.610 -0.228", "O 0.711 2.430 2.026", "H 2.505 0.417 -1.621", "H 1.391 1.245 -2.498", "H -0.584 -0.955 -4.096", "H -2.322 -1.878 -2.702", "H -2.656 0.236 -3.794", "H 1.097 -3.421 0.624", "H 2.642 -2.780 -1.112", "H 0.759 -4.189 -1.633", "H -0.734 -0.114 1.595", "H -3.434 -0.706 -0.552", "H -2.749 1.537 0.185", "H -3.464 -0.126 1.789", "H 1.648 -0.353 -2.792", "H 1.632 2.042 2.187", "H 2.613 0.511 1.489", "H -1.097 -1.506 0.836", "H 0.088 1.927 2.638", "H -0.496 0.553 4.251", "H 0.462 2.093 1.018", "H -0.436 2.151 -0.705", "H 3.734 1.542 1.798", "H -1.729 1.338 3.756"]}, "notes_on_the_results": {"doubts": ["Another path's highest level is nearly as low, and its barrier differs by over 10 kJ/mol. Which of the two is taken is uncertain."]}, "run_times": ["search by a learned potential (OrbMol-v2) plus a model of solvation (35 atoms): 1,123 s on 32 vCPUs (AMD EPYC).", "convergence of saddles, with the descents to their ends, by B3LYP-D4 in C-PCM water, in PySCF, 7 runs (35 atoms): 939 to 1,376 s each on 16 vCPUs (AMD EPYC).", "relaxation of the lowest candidates by B3LYP-D4 in C-PCM water, in PySCF, 6 runs (35 atoms): 472 to 873 s each on 16 vCPUs (AMD EPYC, Intel Xeon).", "vibrations by B3LYP-D4 in C-PCM water, in PySCF, 11 runs (35 atoms): 883 to 1,441 s each on 32 vCPUs (AMD EPYC, Intel Xeon).", "search by a learned potential (OrbMol-v2) plus a model of solvation, 3 runs (15 to 20 atoms): 150 to 392 s each on 16 vCPUs (AMD EPYC).", "relaxation of the lowest candidates by B3LYP-D4 in C-PCM water, in PySCF (20 atoms): 224 s on 8 vCPUs (Intel Xeon).", "vibrations by B3LYP-D4 in C-PCM water, in PySCF, 2 runs (15 to 20 atoms): 123 to 406 s each on 16 vCPUs (AMD EPYC).", "relaxation of the lowest candidates by B3LYP-D4 in C-PCM water, in PySCF, 4 runs (2 to 15 atoms): 12 to 225 s each on 4 vCPUs (AMD EPYC, Intel Xeon).", "vibrations by B3LYP-D4 in C-PCM water, in PySCF, 3 runs (2 to 15 atoms): 7 to 311 s each on 4 vCPUs (AMD EPYC).", "search by a learned potential (OrbMol-v2) plus a model of solvation, 2 runs (2 to 7 atoms): 11 to 22 s each on 4 vCPUs (AMD EPYC).", "def2-TZVPD single points in PySCF, in four functionals in SMD water, and in ωB97M-V also in C-PCM and a vacuum, 11 runs (35 atoms): 842 to 1,088 s each on 8 vCPUs (AMD EPYC, Intel Xeon).", "def2-TZVPD single points in PySCF, in four functionals in SMD water, and in ωB97M-V also in C-PCM and a vacuum, 5 runs (2 to 20 atoms): 11 to 316 s each on 4 vCPUs (AMD EPYC)."]}